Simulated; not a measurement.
{"step": "SiH3Cl* → SiH3* + Cl*", "covered_by": "PF3*, 7 in the cell, or 4.4 a nm²", "face": "IrSi(011)", "about": "Part of a network of reactions for the thermal atomic layer deposition of IrSi on itself. The slab was cut from the crystal at rev-vdW-DF2's lattice (a = 5.556, b = 3.295, c = 6.265 Å), and is 7.4 Å thick, with its lowest 50% of atoms held and Si outermost. In rev-vdW-DF2 it had the lowest surface energy, by only 1 to 3%, of 38 endings of 9 low-index faces that aren't polar, each in its smallest cell, at chemical potentials midway between those of the film's equilibria with its two neighbouring solids. In rev-vdW-DF2's tests of this slab with Cl, CO and an adatom, a finer k-mesh than the energies' moved an energy of adsorption by up to 0.03 eV (1.6%), and more held layers by 0.07 eV (4.1%), where the percentages are of those energies' mean size.", "method": "Plane-wave PAW DFT in our DFT code. rev-vdW-DF2 made the structures and vibrations, from starts that learned potentials proposed, and r²SCAN+rVV10, optB88-vdW and RPBE are single points on those structures. optB88-vdW is close kin to rev-vdW-DF2, so their agreement shows little. RPBE has no dispersion, so it binds large fragments too weakly, to the slab and to each other. A star marks what is adsorbed. Energies are electronic, with no zero-point energy unless they say so. PET-MAD ran with D3 dispersion. The slab is Ir48Si48, with its lowest 48 atoms held, in a cell of 1.57 nm² by 27.5 Å, with a dipole correction. Its k-mesh is 2×2 shifted for structures and 2×2 shifted for energies, which are extrapolated from a Gaussian smearing of 0.2 eV. Each energy had a search for lower electronic states. rev-vdW-DF2's also tested for a magnet, and the other methods have spin only where it found one. In a bond or a structure the slab's atoms are marked (s) and the layer's (l), and z is from the slab's highest atom under the layer alone. Atoms count as bonded within 1.22 times the sum of their covalent radii plus 0.1 Å, and hollows of different stacking aren't told apart. Wavenumbers are with the slab held still, so by the reduced mass the stretch of a bond to one of its atoms is too low, by up to about half where that atom is much the lighter. The layer is held still too, so the stretch of a heavy atom's bond to one of its light atoms can be several times too low. The layer's copies are spectators, and whatever the equation names is added to them. Every structure has that same count, which stay whole on the slab but are arranged anew, and its energy is taken against the layer alone, as its own search arranged it, which needn't be the lowest way. What is added can squeeze the spectators into the rest of a small cell, which can cost more than on a wide face at this coverage. Only a metal atom that is added, bare or in a complex, may bond to spectators, and not if one of its ligands is their like. Any other bond to one counts as another species, and so as another step. Whether such a layer would form, or last at a process's temperature, isn't tested here. Each reactant and product is at its lowest found, in a cell of its own with the whole layer. But SiH3Cl* was sought by landing the free molecule, so a lower form may lie behind a barrier. A path may pass through such a form, and the values still count from the given one.", "the_layer_alone_in_rev-vdW-DF2": {"copies_by_their_bonds": {"P to 1 Ir": 7}}, "search": "The learned potential PET-MAD began 18 scans and 40 guesses with the bonds half made, tried tops in 64 further arrangements of the spectators, and refined the lowest. DFT tried 1 of its lowest paths, and a lower one may exist. Moves between sites, of the spectators too, are taken to be faster than the step.", "known_errors": ["Against 15 barriers of small molecules on Ru, Rh, Ir and NiAl, derived from measurements (three are those of functionals that match molecular beams, one of them RPBE), the mean absolute error was 0.41 eV (46% of the mean size) in rev-vdW-DF2, 0.50 (55%) in r²SCAN+rVV10, 0.35 (39%) in optB88-vdW and 0.16 (18%) in RPBE. On average rev-vdW-DF2 put the 7 from the gas 0.56 eV (77%) too low, the 5 splittings on the surface 0.29 eV (31%) too low and the 3 recombinations 0.28 eV (22%) too high. In rev-vdW-DF2, 29 differences between them of over 0.2 eV (0.87 on average) were 58% off, and 86% had the right sign. So rev-vdW-DF2 missed our pass mark (0.2 eV and 25%, with differences under 50% off and 85% right in sign). RPBE met it. Trends between faces are barely tested. No measured case had a halogen, a precursor or a large ligand, or was on Mo or a silicide.", "That check is of clean faces. Among spectators only two values were checked, water's binding among O on Ru and CO's barrier to burning among O on Rh (with 0.44 of a layer, against the measured 0.5), and the mean absolute error was 0.18 eV (20% of the mean size) in rev-vdW-DF2, 0.33 (37%) in r²SCAN+rVV10, 0.18 (21%) in optB88-vdW and 0.27 (30%) in RPBE. These are too few for a pass.", "A lower arrangement may exist. A fragment that is no step's reactant has seldom had such a start.", "Of 161 random states and tops on covered faces, a search twice as long from another seed found one lower by over 0.1 eV for 29 (18%), by 1.12 eV at most, and only a higher one for 25. It found one for 1 of the 2 that had none.", "In 14 random cases with no spin in the narrower cells, VASP's r²SCAN+rVV10 gave the saddles' heights over their two ends within 0.008 eV of this program's on average (1.0% of their mean size), and 0.04 eV at worst."], "outcome": "On the lowest proposed path DFT couldn't converge this step's saddle, so the barrier is only an estimate, which may be too high or too low. The top is no stationary point: DFT relaxed it with its reacting coordinates held where PET-MAD's path was highest, and with springs on any other bond within the adsorbate that was about to part. ", "reaction_energy_eV": {"covered": {"rev-vdW-DF2": -0.6, "r²SCAN+rVV10": -0.98, "optB88-vdW": -0.4, "RPBE": 0.3, "range": "1.28 eV, 225% of their mean size (0.58 eV without RPBE)", "signs": "differ, but only by RPBE's"}, "clean": {"rev-vdW-DF2": -1.65, "r²SCAN+rVV10": -1.96, "optB88-vdW": -1.47, "RPBE": -1.52}}, "in_rev-vdW-DF2": {"apart": {"SiH3Cl*": "it lies clear of the slab", "Cl*": "Cl to 1 Si", "SiH3*": "Si to 2 Ir; H to 1 Ir"}, "at_the_top": {"bonds_to_the_slab_Å": {"Si1–Ir(s)": [2.4], "Si1–Si(s)": [2.55, 2.92], "H2–Si(s)": [1.58], "Cl5–Si(s)": [2.27]}, "own_bonds_Å": {"Si1–H2": 1.77, "Si1–H3": 1.48, "Si1–H4": 1.47, "Si1–Cl5": 2.47}, "bader_charge_e": -0.42, "bader_charges_e": {"Si1": 2.15, "H2": -0.7, "H3": -0.59, "H4": -0.61, "Cl5": -0.67}, "work_function_eV": {"the_layer_alone": 5.32, "with_it": 5.28}, "wavenumbers_cm-1": "136 146 164 178 258 305 414 612 722 847 963 1222 1715 2239 2289", "to_the_nearest_spectators_Å": ["H4–F(l) 2.16", "H4–F(l) 2.64", "Cl5–F(l) 2.95"], "structure_Å": "Si1 0.00 0.00 1.67; H2 0.76 1.58 1.42; H3 1.03 -0.59 2.54; H4 -0.92 0.86 2.43; Cl5 -1.88 -1.50 2.27; Ir(s) -0.14 -0.50 -0.67; Si(s) -2.39 -0.76 0.17; Si(s) 0.19 1.90 -0.02; F(l) -1.01 2.98 2.82; F(l) -3.43 1.65 2.69; F(l) -1.59 -4.42 2.54"}}, "notes": ["On the clean face's lowest proposed path DFT found no saddle, as it only falls towards the products, so there is no top to compare.", "In RPBE the reactant lies above the free molecule at this structure, so barriers and rates from that state mean little there."], "doubts": ["Some of these results are doubtful; see the notes after them."], "notes_on_the_results": {"doubts": ["In rev-vdW-DF2 4 of 5 starts of SiH3Cl* on the clean face didn't stay as they were. The lowest of those became SiH2* + Cl* + H*, 1.95 eV below the given state, which may be short-lived.", "In rev-vdW-DF2 1 of 5 starts of SiH3* didn't stay as they were. The lowest of those became SiH2* + H*, 0.03 eV above the given state, which may be short-lived.", "In rev-vdW-DF2 2 of 5 starts of SiH3* on the clean face didn't stay as they were. The lowest of those became SiH2* + H*, 0.30 eV below the given state, which may be short-lived."]}, "run_times": ["a search for a fragment's layers with the learned potential PET-MAD (144 atoms): 4,819 s on 16 vCPUs (AMD EPYC).", "anneals by molecular dynamics, and relaxations with a learned potential, and not DFT (124 atoms): 102 s on one shared H100.", "relaxations with a learned potential, and not DFT (124 atoms): 2 s on one shared H100.", "rev-vdW-DF2 relaxation of a slab in our DFT code, 5 runs (124 atoms): 164 to 393 s each on 16 vCPUs (AMD EPYC, Intel Xeon).", "rev-vdW-DF2 single point on a slab in our DFT code, with a search for lower electronic states, 4 runs (124 to 129 atoms): 40 to 1,029 s each on 16 vCPUs (AMD EPYC, Intel Xeon).", "a search for a fragment's poses with the learned potential PET-MAD (101 atoms): 256 s on 16 vCPUs (Intel Xeon).", "a search for a step's saddles with the learned potential PET-MAD, 2 runs (101 to 129 atoms): 2,720 to 2,793 s each on 16 vCPUs (AMD EPYC, Intel Xeon).", "a search for a fragment's poses among spectators with the learned potential PET-MAD (129 atoms): 452 s on 16 vCPUs (AMD EPYC).", "rev-vdW-DF2 search for a saddle and its ends in our DFT code, with the learned potential PET-MAD choosing the steps (129 atoms): 9,485 s on 16 vCPUs (AMD EPYC).", "r²SCAN+rVV10 single point on a slab in our DFT code, with a search for lower electronic states, 2 runs (124 to 129 atoms): 239 to 326 s each on 16 vCPUs (Intel Xeon).", "optB88-vdW single point on a slab in our DFT code, with a search for lower electronic states, 2 runs (124 to 129 atoms): 51 to 195 s each on 16 vCPUs (AMD EPYC, Intel Xeon).", "RPBE single point on a slab in our DFT code, with a search for lower electronic states, 2 runs (124 to 129 atoms): 55 to 89 s each on 16 vCPUs (Intel Xeon).", "rev-vdW-DF2 force constants of an adsorbate by finite differences in our DFT code (129 atoms): 711 s on 16 vCPUs (AMD EPYC)."]}